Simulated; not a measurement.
{"formula": "Ni2Rh4Sn2B", "space_group": "I4/mmm", "property": "orbital make-up of the electronic states", "method": {"name": "r²SCAN, with Löwdin's projections of the states", "program": "our DFT code", "known_error": "In our tests on 61 crystals, our DFT code and VASP agreed within 0.05 eV on a centre and 1 point on a share nine times in ten, but another choice of orbitals often changes a share by 10 to 60% of itself, and typically moves a centre by 0.1 eV, or by 0.3 for an early metal's d and 0.7 for a metal's p."}, "notes": ["Our DFT code projects the states on free atoms' orbitals, made orthogonal by Löwdin's method, and our own script averages over energy, so counts and shares are approximate.", "A shell's centre is the mean energy of the middle 80% of its filled states, over all its element's atoms, and its marks are the means around their 10% and 90% points. Its count includes its share of the bonds, so a formally empty shell has one too.", "Energies are from the Fermi level, and states are counted down to −12 eV, or −17 for Sn 5s, Sn 5p and B 2p. A shell may have gaps between its marks, so its centre is a mean and needn't be a level. Weight in a distant band can pull a mark far out, and the centre too.", "Densities of states are of both spins, and are converged to about 5%, except beside narrow peaks and in dips. Those at the Fermi level are averaged over about 0.1 eV, so beside a steep edge they take in its tail.", "The rest of the states lies in shells that aren't named, such as most elements' outer s, or in no orbital, as between the atoms. Most metals' empty p shells aren't projected on, so their neighbours' counts and shares take in part of that weight.", "These states are calculated without spin–orbit coupling, which would split Sn 5p."], "caution": "The crystal's structure or ground state is in some doubt; see the notes after the results.", "values": {"filled_shells": {"Ni 3d": {"electrons_per_atom": 8.8, "centre_eV": -1.8, "lower_mark_eV": -3.8, "upper_mark_eV": -0.7}, "Rh 4d": {"electrons_per_atom": 8.4, "centre_eV": -2.82, "lower_mark_eV": -5.4, "upper_mark_eV": -0.8}, "Sn 5s": {"electrons_per_atom": 1.3, "centre_eV": -8.4, "lower_mark_eV": -10.0, "upper_mark_eV": -2.9}, "Sn 5p": {"electrons_per_atom": 2.5, "centre_eV": -4.36, "lower_mark_eV": -6.7, "upper_mark_eV": -2.0}, "B 2p": {"electrons_per_atom": 2.4, "centre_eV": -5.06, "lower_mark_eV": -7.1, "upper_mark_eV": -2.1}}, "states_at_the_fermi_level_per_eV_per_atom": 0.54, "mean_states_per_eV_per_atom_in_ranges_from_the_fermi_level": {"−1.5 to 0 eV": 1.35, "−0.3 to 0 eV": 0.54, "0 to 0.3 eV": 0.45, "0 to 1.5 eV": 0.41}, "shares_at_the_fermi_level_percent": {"Rh 4d": 54, "Ni 3d": 42, "Sn 5p": 2, "the rest": 1}, "states_at_the_fermi_level_per_eV_per_atom_of_its_element": {"Ni 3d": 1.02, "Rh 4d": 0.65, "Sn 5s": 0.012, "Sn 5p": 0.049, "B 2p": 0.016}}, "structure": {"cell": {"a": 5.669, "c": 7.611}, "sites": [["Ni", "4e", 0, 0, 0.2592], ["Rh", "8h", 0.2547, 0.2547, 0], ["Sn", "4d", 0, 0.5, 0.25], ["B", "2a", 0, 0, 0]], "relaxed_in": "r²SCAN", "starting_structure": "a calculated one from the Alexandria database"}, "ground_state": {"method": "r²SCAN", "program": "our DFT code", "energy_above_hull_meV_per_atom": 9, "magnetic_order": "ferromagnetic", "kind_of_order_is_decided_in_this_method": false}, "notes_on_the_results": {"notes": ["Within 1.5 eV of the Fermi level the density of states, per eV and atom and averaged over about 0.1 eV, is highest (2.23) at −1.25 eV. It stays above half of that from −2.23 to −0.78 eV, which reaches beyond those 1.5 eV. Within 1.5 eV of the Fermi level it is lowest (0.25) at +0.40 eV.", "The remaining notes are on the crystal's structure and ground state.", "The magnetic order is undecided, since the lowest states are too close to rank with confidence. DFT often gives a metal weak moments that the real one lacks, so this one's may not be real."]}, "run_times": {"this_property": ["Our DFT code, r²SCAN single point with density of states (9 atoms, 9×9×9 k-mesh, 16×16×16 k-mesh for the density of states, spin-polarised): 52 s on 16 vCPUs (AMD EPYC)."]}}